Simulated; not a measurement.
{"formula": "SmNbO4", "space_group": "C2/c", "property": "relaxed structure and ground state", "method": {"name": "r²SCANh", "program": "our DFT code", "in_general": "The crystal is relaxed with density functional theory in our DFT code, a plane-wave PAW code, using r²SCANh, a hybrid of r²SCAN with a tenth of exact exchange, with spin. DFT starts from a learned potential's guess (PET-MAD or PET-OMat) where that lies near the starting structure, and from the starting structure too where the guess goes far. A few collinear magnetic orders are tried wherever a moment survives, and the relaxation keeps the starting symmetry unless such an order lowers it. All this is at 0 K, for perfectly ordered crystals, without zero-point energy, spin–orbit coupling, a Hubbard U or long-range dispersion forces. Here r²SCAN relaxes each crystal first and searches its magnetic orders. r²SCANh then relaxes it again on a coarser k-mesh, and its energy is corrected to the usual mesh by the change that r²SCAN shows between the two. That leaves an error of about 2 meV per atom in an insulator, and up to 20 in a metal. Where both functionals give a crystal no moments and a gap of over 0.15 eV, and r²SCAN shows that the coarser mesh displaces its structure, that is corrected in the same way.", "caveats": ["Holding 4f in the core can leave false steps in formation energy against La and Lu, which keep it in the valence. We haven't measured them in r²SCANh. A frozen 4f shell overstates the lanthanides' contraction. In our r²SCAN tests against measured cells, insulators' volumes were typically 2% too large with Pr or Nd and 1 to 2% too small with Dy to Tm, against 0.5% too large with Y, La or Lu.", "Our PAW files hold the 4f electrons of Sm in the core, as those of a trivalent ion, so its 4f moments and levels are left out unless a method treats that shell by name."]}, "notes": ["Sm is calculated as trivalent, with its 4f electrons held in the core, so their moment and levels are left out. Its PAW file is pslibrary's, regenerated by Quantum ESPRESSO 7.5's atomic code with an added f projector that was set by agreement with VASP.", "Holding 4f in the core can leave false steps in formation energy against La and Lu, which keep it in the valence. We haven't measured them in r²SCANh. A frozen 4f shell overstates the lanthanides' contraction. In our r²SCAN tests against measured cells, insulators' volumes were typically 2% too large with Pr or Nd and 1 to 2% too small with Dy to Tm, against 0.5% too large with Y, La or Lu."], "structure": {"cell": {"a": 7.185, "b": 11.177, "c": 5.138, "beta": 131.6}, "sites": [["Sm", "4e", 0, 0.1286, 0.25], ["Nb", "4e", 0, 0.6073, 0.25], ["O", "8f", 0.155, 0.2917, 0.6606], ["O", "8f", 0.2429, 0.4672, 0.1923]], "relaxed_in": "r²SCANh", "starting_structure": "a calculated one from the Materials Project", "before_relaxation": {"space_group": "C2/c", "cell": {"a": 7.21, "b": 11.226, "c": 5.167, "beta": 131.41}, "sites": [["Sm", "4e", 0, 0.1289, 0.25], ["Nb", "4e", 0, 0.606, 0.25], ["O", "8f", 0.1562, 0.2908, 0.6606], ["O", "8f", 0.2443, 0.4679, 0.1991]]}}, "values": {"volume_Å3_per_atom": 12.86, "density_g_per_cm3": 6.61, "band_gap_eV": 5.07, "least_direct_gap_eV": 5.19, "magnetic_order_without_4f_moments": "none"}, "notes_on_the_results": {"notes": ["Relaxed SmNbO₄: space group C2/c, 12 atoms in the primitive cell, 12.86 Å³ per atom, 6.61 g/cm³", "Neighbours: Sm has 8 O at 2.37 to 2.46 Å. Nb has 6 O (2 at 1.85, 2 at 1.91 and 2 at 2.51 Å) [2 more O at 3.10 Å]. O1 has 1 Nb at 1.85 Å and 2 Sm at 2.37 and 2.43 Å. O2 has 2 Nb at 1.91 and 2.51 Å and 2 Sm at 2.40 and 2.46 Å. The shortest Nb–Nb distance is 3.51 Å, Sm–Nb 3.60 Å and Sm–Sm 3.82 Å.", "Formation energy: −3.462 eV per atom, from rhombohedral Sm (space group R-3m), bcc Nb (space group Im-3m) and O₂ molecules.", "Magnetism: no moments. Sm's 4f moment is left out, since its 4f electrons are held in the core.", "r²SCAN had relaxed the crystal to 12.94 Å³ per atom.", "Band gap (r²SCANh): 5.07 eV, indirect, from Γ to the zone-boundary point k = (0, 1, 0). The least direct gap is 5.19 eV, at the zone-boundary point k = (0, 1, 0). On this structure r²SCAN's gap is 4.22 eV, and its least direct gap is 4.34 eV. Here k is in the reciprocal axes of the conventional cell."]}, "run_times": {"this_calculation": ["The learned potential PET-OMat, first guess at the structure, which DFT may not use (12 atoms): 9 s on 4 vCPUs (AMD EPYC).", "Our DFT code, r²SCAN single point, 4 runs (12 atoms): from 3 s (3×3×3 k-mesh) to 9 s (256 k-points) on 4 vCPUs (AMD EPYC), summing to 27 s.", "Our DFT code, r²SCAN relaxation (12 atoms, 60 k-points, 7 steps): 9 s on 4 vCPUs (AMD EPYC).", "Our DFT code, r²SCANh relaxation (12 atoms, 3×3×3 k-mesh, 4 steps): 1.9 min on 16 vCPUs (AMD EPYC).", "Our DFT code, r²SCAN single point with band energies (12 atoms, 60 k-points, bands at 110 k-points): 7 s on 16 vCPUs (AMD EPYC).", "Our DFT code, r²SCAN single point with band energies (12 atoms, 60 k-points, bands at 10 k-points): 5 s on 4 vCPUs (AMD EPYC).", "Our DFT code, r²SCANh single point with band energies (12 atoms, 32 k-points, bands at 3 k-points): 36 s on 16 vCPUs (AMD EPYC).", "Together these used 46 vCPU-minutes."]}}